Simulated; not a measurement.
{"step": "Co(iPr-amd)2* → Co(iPr-amd)* + iPr-amd*", "abbreviations": {"iPr-amd": "N,N'-diisopropylacetamidinate, C8H17N2"}, "face": "CoAl(110)", "about": "Part of a network of reactions for the thermal atomic layer deposition of CoAl on itself. The slab was cut from the crystal at rev-vdW-DF2's lattice (a = 2.839 Å), and is 6.2 Å thick, with its lowest 50% of atoms held and Al and Co outermost. It's the face that NiAl and RhAl have lowest in rev-vdW-DF2, and its surface energy is 5% above that of CoAl's own lowest, (210), at the middle of the film's range of chemical potentials. In rev-vdW-DF2's tests of this slab with Cl, CO and an adatom, a finer k-mesh than the energies' moved an energy of adsorption by up to 0.02 eV (0.8%), a wider cell (where the site was the same) by 0.006 eV (0.3%), and more held layers by 0.04 eV (1.9%), where the percentages are of those energies' mean size. The clean slab has no moment in rev-vdW-DF2, but r²SCAN+rVV10 has a magnetic state that is 41 meV an atom lower, which isn't used.", "method": "Plane-wave PAW DFT in our DFT code. rev-vdW-DF2 made the structures and vibrations, from starts that learned potentials proposed, and r²SCAN+rVV10, optB88-vdW and RPBE are single points on those structures. optB88-vdW is close kin to rev-vdW-DF2, so their agreement shows little, and RPBE has no dispersion, so it binds large fragments too weakly. A star marks what is adsorbed. Each fragment is alone in its cell on a clean face, where a film that grows is crowded and rough. Energies are electronic, with no zero-point energy unless they say so. The slab is Al56Co56, with its lowest 56 atoms held, in a cell of 1.60 nm² by 25 Å, with a dipole correction. Its k-mesh is 2×2 shifted for structures and 2×2 shifted for energies, which are extrapolated from a Gaussian smearing of 0.2 eV. Each energy had a search for lower electronic states. rev-vdW-DF2's also tested for a magnet, and the other methods have spin only where it found one. Wavenumbers are with the slab held still, so by the reduced mass the stretch of a bond to one of its atoms is too low, by up to about half where that atom is much the lighter. Reactants and products are each at their lowest found, and apart, from runs that aren't among those timed here. For a metal complex that any cycle doses, a whole silane, H2, O2, O3 and N2O, that is only among the forms in which it lands from the gas. Free molecules and solids were relaxed in rev-vdW-DF2 too, in cells and meshes of their own, and each method has one cutoff for them and the slab. Atoms count as bonded within 1.22 times the sum of their covalent radii plus 0.1 Å, and hollows of different stacking aren't told apart.", "search": "The learned potential PET-MAD began 32 scans, and refined the lowest. Another learned potential climbed from 32 copies of the lowest tops. DFT tried 3 of the lowest paths, and a lower one may exist. Moves between sites and conformers are taken to be faster than the step. One calculator jumped between all these structures, which is the likely cause of any warning on its trajectory's energy.", "known_errors": ["Against 15 barriers of small molecules on Ru, Rh, Ir and NiAl, derived from measurements (three are those of functionals that match molecular beams, one of them RPBE), the mean absolute error was 0.41 eV (46% of the mean size) in rev-vdW-DF2, 0.50 (55%) in r²SCAN+rVV10, 0.35 (39%) in optB88-vdW and 0.16 (18%) in RPBE. On average rev-vdW-DF2 put the 7 from the gas 0.56 eV (77%) too low, the 5 splittings on the surface 0.29 eV (31%) too low and the 3 recombinations 0.28 eV (22%) too high. In rev-vdW-DF2, 29 differences between them of over 0.2 eV (0.87 on average) were 58% off, and 86% had the right sign. So rev-vdW-DF2 missed our pass mark (0.2 eV and 25%, with differences under 50% off and 85% right in sign). RPBE met it. Trends between faces are barely tested. No measured case had a halogen, a precursor or a large ligand, or was on Mo or a silicide.", "In all 26 whole reactions that were checked against tabulated enthalpies (of metal halides, carbonyls and RuO₄), all four methods put the way from the gaseous precursor to the film too far uphill, by a mean 1.6 to 1.9 eV a molecule (47% to 57% of the mean size). Their spread doesn't show this error, and how it's shared among the steps is unknown.", "A random 162 steps were searched again on PET-MAD alone, about three times as hard and from another seed. In rev-vdW-DF2 its top was over 0.1 eV lower (about 14% of a typical barrier) in 24, and that much higher in 11. Only 10 of the lower ones were converged saddles that lead to the products, and those were at most 0.5 eV lower.", "As a test of the program alone, VASP made r²SCAN+rVV10 single points on the same structures for 1099 steps of smaller fragments without spin. Its barriers differed from our DFT code's by a mean 0.004 eV (0.6% of their mean size), and by at most 0.03."], "outcome": "The top is a saddle that was converged on DFT's forces, with a negative curvature along its mode. DFT relaxations from its two sides gave the structures before and after it. Those could stop at 0.05 eV/Å, so either may be a shelf and no true minimum. It's the highest point of a path of several stages, not all of which DFT followed.", "top_above_the_reactants_eV": {"rev-vdW-DF2": 0.62, "optB88-vdW": 0.81, "RPBE": 1.41}, "top_above_the_free_molecule_eV": {"rev-vdW-DF2": -2.13, "optB88-vdW": -2.15, "RPBE": 2.15, "range": "4.30 eV, 201% of their mean size (0.02 eV without RPBE)", "signs": "differ, but only by RPBE's"}, "reaction_energy_eV": {"rev-vdW-DF2": -1.31, "optB88-vdW": -1.06, "RPBE": -0.94, "signs": "agree"}, "rates": {"about": "By transition-state theory, at kT/h over the highest in free energy of the top and the two sides, with no tunnelling, diffusion or count of equivalent paths. Where two fragments meet, a constant is per site, and is to be multiplied by both coverages. The adsorbate's atoms vibrate harmonically on a rigid slab, with imaginary modes and those under 50 cm⁻¹ raised to that, which understates the entropy of what is loosely bound.", "°C": [200, 300, 400], "forward": {"rev-vdW-DF2_zero_point_change_to_the_top_eV": 0.0, "rev-vdW-DF2_prefactor_over_the_top_at_300_°C_per_s": "3.9e+10", "log10_rate_constant_per_s": {"rev-vdW-DF2": [4.1, 5.2, 5.9], "r²SCAN+rVV10": [7.4, 7.9, 8.2], "optB88-vdW": [2.1, 3.5, 4.5], "RPBE": [-4.3, -1.8, 0.0], "range": [11.7, 9.7, 8.2], "range_without_RPBE": [5.3, 4.4, 3.7]}}, "backward": {"rev-vdW-DF2_zero_point_change_to_the_top_eV": 0.0, "rev-vdW-DF2_prefactor_over_the_top_at_300_°C_per_s": "9.5e+11", "log10_rate_constant_per_s": {"rev-vdW-DF2": [-8.6, -5.0, -2.5], "r²SCAN+rVV10": [-7.3, -3.9, -1.6], "optB88-vdW": [-7.9, -4.5, -2.0], "RPBE": [-13.1, -8.7, -5.6], "range": [5.8, 4.8, 4.0], "range_without_RPBE": [1.3, 1.1, 0.9]}}, "from_the_gas": {"about": "Of an ideal gas that is trapped at every collision, and then either leaves or takes this step, on 15 sites a nm².", "collisions_per_site_and_s_at_10_Pa": [4400.0, 4000.0, 3700.0], "log10_chance_per_collision": {"rev-vdW-DF2": [0.0, 0.0, 0.0], "optB88-vdW": [0.0, 0.0, 0.0], "RPBE": [-33.4, -29.5, -26.8], "range": [33.4, 29.5, 26.8], "range_without_RPBE": [0.0, 0.0, 0.0]}}}, "in_rev-vdW-DF2": {"apart": {"Co(iPr-amd)2*": "Co to 2 Al and 2 Co; N to 1 Al (×2)", "Co(iPr-amd)*": "Co to 2 Al and 2 Co; N to 1 Al and 1 Co; H to 1 Co", "iPr-amd*": "C to 1 Co; N to 1 Al and 1 Co (×2)"}, "along_the_path": {"before": {"eV_against_the_top_on_the_structures_mesh": -0.4, "parting_Co1–N45_Å": 2.01, "bonded": "Co to 2 Al and 1 Co; N to 1 Al; H to 1 Co; C to 1 Co; N to 1 Al and 1 Co; N to 1 Co"}, "top": {"eV_against_the_top_on_the_structures_mesh": 0.0, "parting_Co1–N45_Å": 2.64, "bonded": "Co to 2 Al and 1 Co; N to 1 Al; H to 1 Co; C to 1 Co; N to 1 Al and 1 Co (×2)"}, "after": {"eV_against_the_top_on_the_structures_mesh": -1.32, "parting_Co1–N45_Å": 4.61, "bonded": "Co to 2 Al and 2 Co; N to 1 Co; C to 1 Co; N to 1 Al and 1 Co (×2)"}}, "at_the_top": {"bonds_to_the_slab_Å": {"Co1–Al(s)": [2.35, 2.35], "Co1–Co(s)": [2.69], "N7–Al(s)": [2.23], "H16–Co(s)": [1.76], "C33–Co(s)": [2.04], "N34–Al(s)": [1.96], "N34–Co(s)": [2.05], "N45–Co(s)": [2.06], "N45–Al(s)": [2.29]}, "own_bonds_Å": {"C2–C6": 1.51, "Co1–N7": 2.29, "C6–N7": 1.4, "N7–C8": 1.51, "C8–C10": 1.53, "C8–C14": 1.54, "C14–H16": 1.15, "Co1–N18": 1.98, "C6–N18": 1.31, "N18–C19": 1.48, "C19–C21": 1.54, "C19–C25": 1.53, "C29–C33": 1.52, "C33–N34": 1.45, "C35–C37": 1.53, "C35–C41": 1.52, "C33–N45": 1.39, "C46–C48": 1.53, "C46–C52": 1.54}, "bader_charge_e": -1.99, "bader_charges_e": {"Co1": -0.07, "C2": -0.0, "C6": 0.94, "N7": -1.16, "C8": 0.29, "C10": 0.02, "C14": -0.05, "N18": -1.12, "C19": 0.33, "C21": 0.03, "C25": 0.0, "C29": 0.01, "C33": 0.56, "N34": -1.25, "C35": 0.32, "C37": 0.0, "C41": 0.02, "N45": -1.13, "C46": 0.29, "C48": 0.02, "C52": -0.01}, "work_function_eV": {"clean": 5.01, "with_it": 3.43}, "d_band_centre_of_the_bonded_atoms_when_clean_eV": -0.72, "moment_of_the_cell_μB": 1.29, "largest_move_of_a_slab_atom_Å": 0.21, "wavenumbers_cm-1": "31 54 58 78 82 89 90 101 116 120 125 134 145 151 162 173 182 195 198 205 205 212 219 222 233 243 259 264 277 285 299 302 310 323 331 332 355 359 367 385 388 403 412 418 433 451 478 495 513 540 559 565 616 626 662 715 757 778 806 825 841 870 875 888 907 909 915 916 926 931 933 940 961 971 989 1002 1005 1052 1072 1091 1092 1098 1104 1105 1116 1120 1125 1135 1150 1152 1233 1235 1255 1276 1279 1291 1294 1310 1319 1327 1331 1331 1337 1346 1350 1352 1353 1358 1361 1372 1381 1394 1410 1410 1417 1418 1420 1422 1427 1431 1433 1437 1442 1447 1450 1452 1454 1458 1460 1488 1500 2419 2789 2826 2841 2849 2853 2898 2900 2909 2917 2919 2936 2945 2948 2959 2964 2972 2975 2981 2991 2995 3000 3003 3003 3005 3010 3014 3019 3025 3030 3036 3044 3048 3058", "structure_Å": "Co1 0.00 0.00 1.81; C2 -3.73 0.79 3.16; H3 -4.48 0.05 2.82; H4 -3.77 0.87 4.25; H5 -4.03 1.77 2.75; C6 -2.36 0.40 2.66; N7 -2.15 -0.79 1.95; C8 -2.59 -2.03 2.69; H9 -3.62 -2.27 2.35; C10 -2.63 -1.89 4.21; H11 -3.44 -1.24 4.57; H12 -2.78 -2.88 4.65; H13 -1.67 -1.49 4.59; C14 -1.68 -3.23 2.36; H15 -1.00 -3.45 3.19; H16 -0.93 -2.98 1.53; H17 -2.26 -4.14 2.15; N18 -1.27 1.11 2.84; C19 -1.35 2.40 3.55; H20 -2.29 2.90 3.23; C21 -1.40 2.17 5.07; H22 -1.46 3.14 5.59; H23 -0.48 1.66 5.40; H24 -2.26 1.57 5.39; C25 -0.19 3.34 3.22; H26 0.12 3.22 2.17; H27 -0.50 4.38 3.37; H28 0.68 3.15 3.86; C29 4.42 -1.17 2.81; H30 5.19 -0.41 2.72; H31 4.88 -2.14 2.58; H32 4.09 -1.20 3.87; C33 3.26 -0.93 1.86; N34 2.47 -2.10 1.53; C35 1.96 -2.95 2.66; H36 1.19 -3.58 2.18; C37 2.96 -3.92 3.29; H38 2.40 -4.69 3.85; H39 3.66 -3.44 3.99; H40 3.54 -4.43 2.51; C41 1.25 -2.12 3.73; H42 0.47 -1.46 3.27; H43 1.94 -1.49 4.29; H44 0.73 -2.78 4.44; N45 2.62 0.31 1.80; C46 2.96 1.43 2.74; H47 2.43 2.29 2.28; C48 2.31 1.17 4.11; H49 2.38 2.08 4.72; H50 2.85 0.38 4.65; H51 1.26 0.88 4.01; C52 4.42 1.86 2.96; H53 4.44 2.95 3.16; H54 5.05 1.69 2.07; H55 4.88 1.35 3.82; Al(s) 1.28 0.75 -0.01; Al(s) -1.11 -1.01 -0.01; Co(s) -1.05 1.50 -0.16; Co(s) -1.13 -3.49 -0.14; Co(s) 3.55 -0.11 0.01; Al(s) 3.56 -2.72 0.02; Co(s) 1.23 -1.71 -0.05"}}, "notes": ["In RPBE the reactant lies above the free molecule at this structure, so that method's rates here mean little."], "doubts": ["Some of these results are doubtful; see the notes after them."], "notes_on_the_results": {"doubts": ["Co(iPr-amd)2* has a moment, but r²SCAN+rVV10 would make the whole slab a magnet. So that method ran without spin, and its energy includes rev-vdW-DF2's change with spin, of -0.14 eV.", "Co(iPr-amd)2* had the program's warning on its electronic state: unconfirmed state.", "Co(iPr-amd)* has a moment, but r²SCAN+rVV10 would make the whole slab a magnet. So that method ran without spin, and its energy includes rev-vdW-DF2's change with spin, of -0.46 eV.", "Co(iPr-amd)* had the program's warning on its electronic state: unconfirmed state.", "On a rigid slab the saddle has no imaginary mode, so its lowest one is left out of the rates.", "The top has a moment, but r²SCAN+rVV10 would make the whole slab a magnet. So that method ran without spin, and its energy includes rev-vdW-DF2's change with spin, of -0.25 eV.", "The top had the program's warning on its electronic state: unconfirmed state.", "Each method takes the free molecule at its own lowest spin, with 1 unpaired electron in rev-vdW-DF2, but 3 in r²SCAN+rVV10 and 3 in RPBE. On the surface they all began from rev-vdW-DF2's spin, so one that favours another may bind it too weakly, by up to several tenths of an eV."]}, "run_times": ["a search for a fragment's poses with the learned potential PET-MAD (167 atoms): 3,396 s on 16 vCPUs (AMD EPYC).", "a search for a step's saddles with the learned potential PET-MAD (167 atoms): 3,289 s on 16 vCPUs (AMD EPYC).", "rev-vdW-DF2 search for a saddle and its ends in our DFT code, with the learned potential PET-MAD choosing the steps (167 atoms): 35,773 s on 16 vCPUs (Intel Xeon).", "rev-vdW-DF2 relaxation of a slab in our DFT code (112 atoms): 90 s on 16 vCPUs (AMD EPYC).", "rev-vdW-DF2 single point on a slab in our DFT code, with a search for lower electronic states, 4 runs (112 to 167 atoms): 39 to 1,891 s each on 16 vCPUs (AMD EPYC, Intel Xeon).", "r²SCAN+rVV10 single point on a slab in our DFT code, with a search for lower electronic states, 2 runs (112 to 167 atoms): 229 to 304 s each on 16 vCPUs (AMD EPYC, Intel Xeon).", "optB88-vdW single point on a slab in our DFT code, with a search for lower electronic states, 2 runs (112 to 167 atoms): 59 to 6,128 s each on 16 vCPUs (AMD EPYC, Intel Xeon).", "RPBE single point on a slab in our DFT code, with a search for lower electronic states, 2 runs (112 to 167 atoms): 37 to 1,583 s each on 16 vCPUs (AMD EPYC, Intel Xeon).", "searches for saddles and their ends with a learned potential, and not DFT (167 atoms): 53 s on one shared H100.", "rev-vdW-DF2 force constants of an adsorbate by finite differences in our DFT code, 10 runs (167 atoms): 1,457 to 3,862 s each on 16 vCPUs (AMD EPYC, Intel Xeon)."]}